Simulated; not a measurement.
{"formula": "ZrCuAuIn", "space_group": "F-43m", "property": "plasma frequency and Fermi velocity", "method": {"name": "r²SCAN", "program": "The DFT code and BoltzTraP2 26.3.1", "known_error": "In our tests on 28 metals, its plasma frequencies missed the measured ones by 13% in the median and were mostly too high, most of all in the magnets Fe and FeSn, at 1.7 and 2.6 times the measured."}, "notes": ["BoltzTraP2 interpolated the bands from 104 irreducible k-points. The sums over the Fermi surface are at 300 K, without spin–orbit coupling. The plasma frequency is Drude's, unscreened. All electrons are taken to have one mean free path λ, which isn't calculated. Correlations that make electrons heavier are left out."], "structure": {"cell": {"a": 6.603}, "sites": [["Zr", "4a", 0, 0, 0], ["Cu", "4c", 0.25, 0.25, 0.25], ["Au", "4d", 0.75, 0.75, 0.75], ["In", "4b", 0.5, 0.5, 0.5]], "relaxed_in": "r²SCAN", "starting_structure": "a calculated one from the Open Quantum Materials Database"}, "values": {"plasma_frequency_eV": 5.15, "rms_fermi_velocity_1e5_m_per_s": 7.57, "resistivity_times_mean_free_path_1e-16_ohm_m2": 14.1}, "ground_state": {"method": "r²SCAN", "program": "dft", "energy_above_hull_meV_per_atom": 88, "magnetic_order": "none"}, "notes_on_the_results": {"notes": ["On their own k-mesh, these sums have 0.32 states per eV and atom at the Fermi level."]}, "run_times": {"this_property": ["r²SCAN single point with band energies, 3 runs (4 atoms, 9×9×9 k-mesh): from 12 s (bands at 45 k-points) to 21 s (bands at 320 k-points) on 4 vCPUs (Intel Xeon), summing to 46 s.", "BoltzTraP2, band interpolation and Boltzmann transport, 2 runs (4 atoms, 2 bands): 6 s (45 irreducible k-points) and 7 s (104 irreducible k-points) on 4 vCPUs (AMD EPYC).", "Together these used 3.9 vCPU-minutes."]}}